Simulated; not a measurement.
{"material": "amorphous Zr₀.₉Ga₀.₁O₁.₉₅ on 4H-SiC", "family": "amorphous insulators on GaN and silicon carbide", "design": {"channel": "4H-SiC", "host": "Zr", "guest": "Ga", "share": 0.1, "nitrogen": 0}, "what": "one periodic stack of amorphous Zr₀.₉Ga₀.₁O₁.₉₅ and 4H-SiC(0001), with two interfaces", "formula": "Ga4Zr31C120H24O80Si120", "method": "Quenched from the melt with the learned potential PET-MAD, and partly relaxed in r²SCAN with the channel's inner planes held. The barriers use this stack's line-up, HSE06 edges for the channel, and dielectric-dependent PBE0 edges for the vibrating glass. The channel is two mirrored halves, whose backs are capped with hydrogen and face each other across a gap.", "check_against_measurements": {"summary": "Barriers for holes were compared with 18 photoemission values from three groups, mostly of simple oxides on GaN. A change of insulator within one group's values was 0.63 eV off, against 1.03 eV for predicting no change, but among the metal oxides alone it was hardly better than predicting no change. Barriers for electrons failed the same check (1.6 eV off, no better than no change), and oxynitrides, the interface's own dipole and the other properties are unchecked.", "properties": {"barrier for holes": {"bar": "missed, with an error in a change of 0.63 eV, where 0.5 was allowed and predicting no change gives 1.03", "least_change_taken_as_resolved": "0.65 eV"}}, "failed": {"barrier for electrons": "an error in a change of 1.63 eV, against a bar of 0.50 and 1.60 for predicting no change"}}, "known_limit": "Against 12 measured cases on GaN and SiC, ten of this method's conduction edges were within about 0.8 eV, as often high as low. MgO's was about 3 eV too low, and that of an oxide of Al and Ti 1.5 eV too high. So a change in the barrier for electrons between insulators was no better than predicting none.", "caveats": ["By our own rule, a cell is partly crystallised if its cations' strongest Bragg peak is over half a perfect crystal's. Glassy ones have 0.15 to 0.4 of it, and some lie between.", "The hybrid's gaps of these glasses can miss those of real films by about 2 eV either way. Silica's is 9.9 eV against a measured 8.9 (Afanas'ev and Stesmans, 2000), and MgO's barriers on GaN are 2.3 eV for holes and 0.1 for electrons, against a measured 1.2 and 2.8 (Supardan and colleagues, 2019)."], "quench_ps": 14.1, "partly_crystallised": false, "strongest_bragg_peak_of_the_cations": 0.238, "barriers_ev": {"electrons": 0.779, "holes": 1.729}, "r2scan_gap_at_one_k_point_ev": 3.008, "largest_force_left_ev_angstrom": 0.053, "structure_from_learned_potential": {"lattice_angstrom": [[9.228, 5.328, 0.0], [-9.228, 5.328, 0.0], [0.0, 0.0, 43.96]], "sites_fractional": [["Si", 0.9984, 0.5025, 0.6224], ["Si", 0.1618, 0.8344, 0.6265], ["Si", 0.9983, 0.0008, 0.626], ["Si", 0.165, 0.3366, 0.6247], ["Si", 0.3297, 0.6665, 0.6227], ["Si", 0.3282, 0.1636, 0.6248], ["Si", 0.4998, 0.4998, 0.6224], ["Si", 0.6649, 0.8317, 0.6219], ["Si", 0.5021, 0.0014, 0.6236], ["Si", 0.6656, 0.331, 0.6232], ["Si", 0.8309, 0.6671, 0.622], ["Si", 0.8357, 0.1701, 0.6248], ["C", 0.1644, 0.6703, 0.6095], ["C", 0.3311, 0.9987, 0.6109], ["C", 0.1643, 0.1672, 0.6107], ["C", 0.3326, 0.5001, 0.6093], ["C", 0.4987, 0.8335, 0.6087], ["C", 0.4966, 0.3298, 0.6098], ["C", 0.6651, 0.666, 0.6079], ["C", 0.8335, 0.0016, 0.6104], ["C", 0.6683, 0.1669, 0.6091], ["C", 0.8305, 0.4996, 0.6088], ["C", 0.9988, 0.8355, 0.61], ["C", 0.9994, 0.3354, 0.6092], ["Si", 0.1662, 0.668, 0.5664], ["Si", 0.3324, 0.9994, 0.567], ["Si", 0.1661, 0.1666, 0.567], ["Si", 0.3329, 0.4997, 0.5662], ["Si", 0.4997, 0.8335, 0.566], ["Si", 0.4989, 0.332, 0.5664], ["Si", 0.6663, 0.6665, 0.5655], ["Si", 0.8339, 0.0007, 0.5667], ["Si", 0.6673, 0.1667, 0.5663], ["Si", 0.8327, 0.4997, 0.5659], ["Si", 0.0003, 0.8343, 0.5667], ["Si", 0.9997, 0.3334, 0.5663], ["C", 0.1667, 0.5, 0.5519], ["C", 0.3333, 0.8333, 0.5519], ["C", 0.1667, 1.0, 0.5519], ["C", 0.3333, 0.3333, 0.5519], ["C", 0.5, 0.6667, 0.5519], ["C", 0.5, 0.1667, 0.5519], ["C", 0.6667, 0.5, 0.5519], ["C", 0.8333, 0.8333, 0.5519], ["C", 0.6667, 1.0, 0.5519], ["C", 0.8333, 0.3333, 0.5519], ["C", 0.0, 0.6667, 0.5519], ["C", 0.0, 0.1667, 0.5519], ["Si", 0.1667, 0.5, 0.5088], ["Si", 0.3333, 0.8333, 0.5088], ["Si", 0.1667, 1.0, 0.5088], ["Si", 0.3333, 0.3333, 0.5088], ["Si", 0.5, 0.6667, 0.5088], ["Si", 0.5, 0.1667, 0.5088], ["Si", 0.6667, 0.5, 0.5088], ["Si", 0.8333, 0.8333, 0.5088], ["Si", 0.6667, 1.0, 0.5088], ["Si", 0.8333, 0.3333, 0.5088], ["Si", 0.0, 0.6667, 0.5088], ["Si", 0.0, 0.1667, 0.5088], ["C", 0.1667, 0.6667, 0.4945], ["C", 0.3333, 0.0, 0.4945], ["C", 0.1667, 0.1667, 0.4945], ["C", 0.3333, 0.5, 0.4945], ["C", 0.5, 0.8333, 0.4945], ["C", 0.5, 0.3333, 0.4945], ["C", 0.6667, 0.6667, 0.4945], ["C", 0.8333, 0.0, 0.4945], ["C", 0.6667, 0.1667, 0.4945], ["C", 0.8333, 0.5, 0.4945], ["C", 0.0, 0.8333, 0.4945], ["C", 0.0, 0.3333, 0.4945], ["Si", 0.1667, 0.6667, 0.4516], ["Si", 0.3333, 0.0, 0.4516], ["Si", 0.1667, 0.1667, 0.4516], ["Si", 0.3333, 0.5, 0.4516], ["Si", 0.5, 0.8333, 0.4516], ["Si", 0.5, 0.3333, 0.4516], ["Si", 0.6667, 0.6667, 0.4516], ["Si", 0.8333, 0.0, 0.4516], ["Si", 0.6667, 0.1667, 0.4516], ["Si", 0.8333, 0.5, 0.4516], ["Si", 0.0, 0.8333, 0.4516], ["Si", 0.0, 0.3333, 0.4516], ["C", 1.0, 0.5, 0.4374], ["C", 0.1667, 0.8333, 0.4374], ["C", 0.0, 0.0, 0.4374], ["C", 0.1667, 0.3333, 0.4374], ["C", 0.3333, 0.6667, 0.4374], ["C", 0.3333, 0.1667, 0.4374], ["C", 0.5, 0.5, 0.4374], ["C", 0.6667, 0.8333, 0.4374], ["C", 0.5, 1.0, 0.4374], ["C", 0.6667, 0.3333, 0.4374], ["C", 0.8333, 0.6667, 0.4374], ["C", 0.8333, 0.1667, 0.4374], ["Si", 1.0, 0.5, 0.3943], ["Si", 0.1667, 0.8333, 0.3943], ["Si", 0.0, 0.0, 0.3943], ["Si", 0.1667, 0.3333, 0.3943], ["Si", 0.3333, 0.6667, 0.3943], ["Si", 0.3333, 0.1667, 0.3943], ["Si", 0.5, 0.5, 0.3943], ["Si", 0.6667, 0.8333, 0.3943], ["Si", 0.5, 1.0, 0.3943], ["Si", 0.6667, 0.3333, 0.3943], ["Si", 0.8333, 0.6667, 0.3943], ["Si", 0.8333, 0.1667, 0.3943], ["C", 0.1667, 0.6667, 0.3799], ["C", 0.3333, 0.0, 0.3799], ["C", 0.1667, 0.1667, 0.3799], ["C", 0.3333, 0.5, 0.3799], ["C", 0.5, 0.8333, 0.3799], ["C", 0.5, 0.3333, 0.3799], ["C", 0.6667, 0.6667, 0.3799], ["C", 0.8333, 0.0, 0.3799], ["C", 0.6667, 0.1667, 0.3799], ["C", 0.8333, 0.5, 0.3799], ["C", 0.0, 0.8333, 0.3799], ["C", 0.0, 0.3333, 0.3799], ["H", 0.1667, 0.6667, 0.3556], ["H", 0.3333, 0.0, 0.3556], ["H", 0.1667, 0.1667, 0.3556], ["H", 0.3333, 0.5, 0.3556], ["H", 0.5, 0.8333, 0.3556], ["H", 0.5, 0.3333, 0.3556], ["H", 0.6667, 0.6667, 0.3556], ["H", 0.8333, 0.0, 0.3556], ["H", 0.6667, 0.1667, 0.3556], ["H", 0.8333, 0.5, 0.3556], ["H", 0.0, 0.8333, 0.3556], ["H", 0.0, 0.3333, 0.3556], ["Si", 0.9985, 0.4998, 0.0007], ["Si", 0.1723, 0.8361, 0.0004], ["Si", 0.0052, 0.0058, 0.9987], ["Si", 0.1662, 0.3335, 0.0016], ["Si", 0.3313, 0.6643, 0.9986], ["Si", 0.3356, 0.1685, 0.9995], ["Si", 0.4999, 0.5039, 0.9981], ["Si", 0.6716, 0.8354, 0.9981], ["Si", 0.5042, 0.9998, 0.0001], ["Si", 0.6659, 0.3365, 0.0013], ["Si", 0.8395, 0.6697, 0.9998], ["Si", 0.8322, 0.1672, 0.9995], ["C", 0.1668, 0.6667, 0.0139], ["C", 0.3379, 0.0019, 0.0142], ["C", 0.1693, 0.1676, 0.0145], ["C", 0.3341, 0.5016, 0.0141], ["C", 0.5021, 0.8316, 0.0128], ["C", 0.4992, 0.3371, 0.0137], ["C", 0.67, 0.6687, 0.0127], ["C", 0.8356, 0.002, 0.0132], ["C", 0.6672, 0.1678, 0.0143], ["C", 0.8346, 0.5024, 0.0149], ["C", 0.0051, 0.8381, 0.0136], ["C", 0.9978, 0.3332, 0.0144], ["Si", 0.1668, 0.6665, 0.0572], ["Si", 0.3342, 0.0004, 0.0572], ["Si", 0.167, 0.1664, 0.0573], ["Si", 0.3339, 0.5005, 0.0571], ["Si", 0.5005, 0.8327, 0.0567], ["Si", 0.4994, 0.3343, 0.0569], ["Si", 0.667, 0.667, 0.0565], ["Si", 0.8337, 0.0003, 0.0568], ["Si", 0.6667, 0.1666, 0.0573], ["Si", 0.8336, 0.5007, 0.0576], ["Si", 0.001, 0.8345, 0.057], ["Si", 0.9991, 0.3331, 0.0574], ["C", 0.1667, 0.5, 0.0715], ["C", 0.3333, 0.8333, 0.0715], ["C", 0.1667, 1.0, 0.0715], ["C", 0.3333, 0.3333, 0.0715], ["C", 0.5, 0.6667, 0.0715], ["C", 0.5, 0.1667, 0.0715], ["C", 0.6667, 0.5, 0.0715], ["C", 0.8333, 0.8333, 0.0715], ["C", 0.6667, 1.0, 0.0715], ["C", 0.8333, 0.3333, 0.0715], ["C", 0.0, 0.6667, 0.0715], ["C", 0.0, 0.1667, 0.0715], ["Si", 0.1667, 0.5, 0.1146], ["Si", 0.3333, 0.8333, 0.1146], ["Si", 0.1667, 1.0, 0.1146], ["Si", 0.3333, 0.3333, 0.1146], ["Si", 0.5, 0.6667, 0.1146], ["Si", 0.5, 0.1667, 0.1146], ["Si", 0.6667, 0.5, 0.1146], ["Si", 0.8333, 0.8333, 0.1146], ["Si", 0.6667, 1.0, 0.1146], ["Si", 0.8333, 0.3333, 0.1146], ["Si", 0.0, 0.6667, 0.1146], ["Si", 0.0, 0.1667, 0.1146], ["C", 0.1667, 0.6667, 0.1289], ["C", 0.3333, 0.0, 0.1289], ["C", 0.1667, 0.1667, 0.1289], ["C", 0.3333, 0.5, 0.1289], ["C", 0.5, 0.8333, 0.1289], ["C", 0.5, 0.3333, 0.1289], ["C", 0.6667, 0.6667, 0.1289], ["C", 0.8333, 0.0, 0.1289], ["C", 0.6667, 0.1667, 0.1289], ["C", 0.8333, 0.5, 0.1289], ["C", 0.0, 0.8333, 0.1289], ["C", 0.0, 0.3333, 0.1289], ["Si", 0.1667, 0.6667, 0.1718], ["Si", 0.3333, 0.0, 0.1718], ["Si", 0.1667, 0.1667, 0.1718], ["Si", 0.3333, 0.5, 0.1718], ["Si", 0.5, 0.8333, 0.1718], ["Si", 0.5, 0.3333, 0.1718], ["Si", 0.6667, 0.6667, 0.1718], ["Si", 0.8333, 0.0, 0.1718], ["Si", 0.6667, 0.1667, 0.1718], ["Si", 0.8333, 0.5, 0.1718], ["Si", 0.0, 0.8333, 0.1718], ["Si", 0.0, 0.3333, 0.1718], ["C", 1.0, 0.5, 0.186], ["C", 0.1667, 0.8333, 0.186], ["C", 0.0, 0.0, 0.186], ["C", 0.1667, 0.3333, 0.186], ["C", 0.3333, 0.6667, 0.186], ["C", 0.3333, 0.1667, 0.186], ["C", 0.5, 0.5, 0.186], ["C", 0.6667, 0.8333, 0.186], ["C", 0.5, 1.0, 0.186], ["C", 0.6667, 0.3333, 0.186], ["C", 0.8333, 0.6667, 0.186], ["C", 0.8333, 0.1667, 0.186], ["Si", 1.0, 0.5, 0.2291], ["Si", 0.1667, 0.8333, 0.2291], ["Si", 0.0, 0.0, 0.2291], ["Si", 0.1667, 0.3333, 0.2291], ["Si", 0.3333, 0.6667, 0.2291], ["Si", 0.3333, 0.1667, 0.2291], ["Si", 0.5, 0.5, 0.2291], ["Si", 0.6667, 0.8333, 0.2291], ["Si", 0.5, 1.0, 0.2291], ["Si", 0.6667, 0.3333, 0.2291], ["Si", 0.8333, 0.6667, 0.2291], ["Si", 0.8333, 0.1667, 0.2291], ["C", 0.1667, 0.6667, 0.2435], ["C", 0.3333, 0.0, 0.2435], ["C", 0.1667, 0.1667, 0.2435], ["C", 0.3333, 0.5, 0.2435], ["C", 0.5, 0.8333, 0.2435], ["C", 0.5, 0.3333, 0.2435], ["C", 0.6667, 0.6667, 0.2435], ["C", 0.8333, 0.0, 0.2435], ["C", 0.6667, 0.1667, 0.2435], ["C", 0.8333, 0.5, 0.2435], ["C", 0.0, 0.8333, 0.2435], ["C", 0.0, 0.3333, 0.2435], ["H", 0.1667, 0.6667, 0.2678], ["H", 0.3333, 0.0, 0.2678], ["H", 0.1667, 0.1667, 0.2678], ["H", 0.3333, 0.5, 0.2678], ["H", 0.5, 0.8333, 0.2678], ["H", 0.5, 0.3333, 0.2678], ["H", 0.6667, 0.6667, 0.2678], ["H", 0.8333, 0.0, 0.2678], ["H", 0.6667, 0.1667, 0.2678], ["H", 0.8333, 0.5, 0.2678], ["H", 0.0, 0.8333, 0.2678], ["H", 0.0, 0.3333, 0.2678], ["O", 0.5378, 0.3775, 0.8007], ["O", 0.1736, 0.1461, 0.8977], ["Zr", 0.4821, 0.8164, 0.6869], ["O", 0.7247, 0.6776, 0.9026], ["Zr", 0.0653, 0.2046, 0.9287], ["O", 0.6883, 0.5205, 0.7088], ["O", 0.295, 0.3292, 0.8335], ["Zr", 0.3925, 0.6407, 0.751], ["O", 0.6615, 0.3202, 0.6605], ["O", 0.969, 0.9449, 0.8589], ["Zr", 0.4057, 0.5849, 0.9286], ["O", 0.8631, 0.8153, 0.7829], ["O", 0.256, 0.3928, 0.9122], ["O", 0.158, 0.3492, 0.6613], ["Zr", 0.9495, 0.8044, 0.8245], ["O", 0.0676, 0.2673, 0.783], ["O", 0.4539, 0.5642, 0.8796], ["O", 0.0712, 0.7494, 0.7906], ["O", 0.3474, 0.9921, 0.904], ["Ga", 0.6583, 0.6638, 0.6833], ["Zr", 0.0095, 0.5792, 0.762], ["O", 0.7795, 0.3229, 0.8561], ["O", 0.8701, 0.5076, 0.9055], ["O", 0.6717, 0.3428, 0.9646], ["Zr", 0.1167, 0.9449, 0.7635], ["O", 0.3465, 0.1303, 0.8555], ["Zr", 0.1712, 0.9672, 0.879], ["O", 0.0327, 0.824, 0.9122], ["O", 0.6627, 0.1523, 0.7513], ["Zr", 0.0676, 0.4147, 0.6943], ["O", 0.1921, 0.8398, 0.9625], ["O", 0.327, 0.6712, 0.6595], ["O", 0.2724, 0.1666, 0.7671], ["O", 0.8976, 0.387, 0.7878], ["Zr", 0.8784, 0.0099, 0.7032], ["O", 0.5861, 0.6715, 0.769], ["Zr", 0.5152, 0.7672, 0.8605], ["O", 0.6422, 0.1634, 0.9127], ["O", 0.495, 0.8549, 0.7769], ["Zr", 0.5472, 0.1279, 0.8664], ["O", 0.5157, 0.4996, 0.6597], ["O", 0.5556, 0.3549, 0.8814], ["O", 0.6854, 0.8445, 0.96], ["Zr", 0.8635, 0.061, 0.8525], ["O", 0.0058, 0.0142, 0.9611], ["Ga", 0.18, 0.9974, 0.6903], ["O", 0.5068, 0.7952, 0.9094], ["O", 0.8143, 0.9933, 0.7536], ["Zr", 0.6926, 0.1862, 0.6946], ["O", 0.8218, 0.1668, 0.9614], ["Zr", 0.0686, 0.6668, 0.9305], ["O", 0.9757, 0.2311, 0.7229], ["Zr", 0.6886, 0.8723, 0.789], ["O", 0.4229, 0.899, 0.8488], ["O", 0.8216, 0.663, 0.6593], ["O", 0.8454, 0.1803, 0.6625], ["Zr", 0.9141, 0.5956, 0.6941], ["O", 0.0847, 0.5966, 0.7166], ["O", 0.3265, 0.4531, 0.7756], ["Ga", 0.7277, 0.5317, 0.8815], ["O", 0.7983, 0.0812, 0.8097], ["O", 0.3349, 0.1568, 0.9624], ["Zr", 0.7433, 0.652, 0.7491], ["O", 0.4942, 0.5198, 0.9608], ["O", 0.1113, 0.0038, 0.8077], ["O", 0.1546, 0.6093, 0.8999], ["O", 0.1455, 0.8389, 0.6643], ["O", 0.0786, 0.0513, 0.7223], ["Zr", 0.8029, 0.3308, 0.9349], ["Zr", 0.1978, 0.4324, 0.8123], ["O", 0.5158, 0.669, 0.7099], ["O", 0.3813, 0.8096, 0.7249], ["O", 0.0021, 0.0043, 0.6638], ["O", 0.3192, 0.6543, 0.9613], ["O", 0.8592, 0.0094, 0.9119], ["O", 0.2091, 0.6159, 0.7786], ["O", 0.5618, 0.1763, 0.8218], ["Zr", 0.3537, 0.3368, 0.8769], ["O", 0.9873, 0.4976, 0.9627], ["Ga", 0.3539, 0.0139, 0.9446], ["O", 0.376, 0.6543, 0.8267], ["Zr", 0.6616, 0.9874, 0.9253], ["O", 0.9593, 0.3038, 0.9102], ["O", 0.3209, 0.1584, 0.6633], ["Zr", 0.8533, 0.8226, 0.9314], ["O", 0.9603, 0.7188, 0.7345], ["O", 0.6589, 0.8164, 0.6592], ["O", 0.701, 0.8281, 0.8353], ["O", 0.2508, 0.9575, 0.727], ["Zr", 0.8569, 0.1937, 0.7682], ["Zr", 0.7237, 0.3941, 0.8132], ["O", 0.2285, 0.4736, 0.7239], ["O", 0.8006, 0.8017, 0.7105], ["Zr", 0.1957, 0.2836, 0.745], ["Zr", 0.9911, 0.4333, 0.8709], ["O", 0.3705, 0.3383, 0.719], ["O", 0.1277, 0.8119, 0.8471], ["O", 0.9973, 0.5131, 0.6597], ["O", 0.1081, 0.5491, 0.8347], ["O", 0.1531, 0.3242, 0.9652], ["O", 0.506, 0.1633, 0.7101], ["O", 0.6753, 0.994, 0.705], ["O", 0.8607, 0.6831, 0.9626], ["O", 0.3276, 0.9729, 0.7869], ["Zr", 0.4928, 0.3288, 0.6907], ["Zr", 0.2633, 0.7704, 0.8173], ["O", 0.5055, 0.9958, 0.9619], ["O", 0.8493, 0.3851, 0.709], ["O", 0.6729, 0.0109, 0.8736], ["O", 0.8031, 0.585, 0.8416], ["Zr", 0.4465, 0.9972, 0.7485], ["Zr", 0.3658, 0.1865, 0.8088], ["O", 0.5175, 0.0024, 0.6607], ["O", 0.7943, 0.5324, 0.7744], ["O", 0.0228, 0.2743, 0.8511]]}, "structure_after_r2scan": {"lattice_angstrom": [[9.228, 5.328, 0.0], [-9.228, 5.328, 0.0], [0.0, 0.0, 43.96]], "sites_fractional": [["Si", 0.0, 0.5008, 0.6224], ["Si", 0.163, 0.8333, 0.6263], ["Si", 0.998, 0.9991, 0.6261], ["Si", 0.1667, 0.3353, 0.6246], ["Si", 0.3311, 0.6657, 0.6229], ["Si", 0.3295, 0.1623, 0.6252], ["Si", 0.501, 0.4982, 0.6229], ["Si", 0.6663, 0.8307, 0.6223], ["Si", 0.5032, 0.9998, 0.6234], ["Si", 0.6661, 0.3302, 0.6224], ["Si", 0.8325, 0.6658, 0.6223], ["Si", 0.838, 0.1684, 0.6236], ["C", 0.1655, 0.669, 0.6096], ["C", 0.3326, 0.998, 0.611], ["C", 0.1653, 0.1657, 0.611], ["C", 0.3342, 0.4996, 0.6095], ["C", 0.4999, 0.8323, 0.6088], ["C", 0.4969, 0.3288, 0.6098], ["C", 0.6662, 0.6649, 0.6084], ["C", 0.8337, 0.9995, 0.61], ["C", 0.6691, 0.1659, 0.6089], ["C", 0.8321, 0.4988, 0.6088], ["C", 0.9996, 0.8343, 0.6101], ["C", 0.0014, 0.3347, 0.6089], ["Si", 0.1664, 0.6677, 0.5665], ["Si", 0.3327, 0.9993, 0.567], ["Si", 0.1663, 0.1663, 0.5671], ["Si", 0.3333, 0.4997, 0.5664], ["Si", 0.5, 0.8332, 0.5661], ["Si", 0.4986, 0.3318, 0.5664], ["Si", 0.6664, 0.6663, 0.5658], ["Si", 0.8338, 0.0, 0.5665], ["Si", 0.6673, 0.1664, 0.5661], ["Si", 0.8331, 0.4996, 0.5659], ["Si", 0.0003, 0.8339, 0.5668], ["Si", 0.0002, 0.3335, 0.5662], ["C", 0.1667, 0.5, 0.5519], ["C", 0.3333, 0.8333, 0.5519], ["C", 0.1667, 1.0, 0.5519], ["C", 0.3333, 0.3333, 0.5519], ["C", 0.5, 0.6667, 0.5519], ["C", 0.5, 0.1667, 0.5519], ["C", 0.6667, 0.5, 0.5519], ["C", 0.8333, 0.8333, 0.5519], ["C", 0.6667, 1.0, 0.5519], ["C", 0.8333, 0.3333, 0.5519], ["C", 0.0, 0.6667, 0.5519], ["C", 0.0, 0.1667, 0.5519], ["Si", 0.1667, 0.5, 0.5088], ["Si", 0.3333, 0.8333, 0.5088], ["Si", 0.1667, 1.0, 0.5088], ["Si", 0.3333, 0.3333, 0.5088], ["Si", 0.5, 0.6667, 0.5088], ["Si", 0.5, 0.1667, 0.5088], ["Si", 0.6667, 0.5, 0.5088], ["Si", 0.8333, 0.8333, 0.5088], ["Si", 0.6667, 1.0, 0.5088], ["Si", 0.8333, 0.3333, 0.5088], ["Si", 0.0, 0.6667, 0.5088], ["Si", 0.0, 0.1667, 0.5088], ["C", 0.1667, 0.6667, 0.4945], ["C", 0.3333, 0.0, 0.4945], ["C", 0.1667, 0.1667, 0.4945], ["C", 0.3333, 0.5, 0.4945], ["C", 0.5, 0.8333, 0.4945], ["C", 0.5, 0.3333, 0.4945], ["C", 0.6667, 0.6667, 0.4945], ["C", 0.8333, 0.0, 0.4945], ["C", 0.6667, 0.1667, 0.4945], ["C", 0.8333, 0.5, 0.4945], ["C", 0.0, 0.8333, 0.4945], ["C", 0.0, 0.3333, 0.4945], ["Si", 0.1667, 0.6667, 0.4516], ["Si", 0.3333, 0.0, 0.4516], ["Si", 0.1667, 0.1667, 0.4516], ["Si", 0.3333, 0.5, 0.4516], ["Si", 0.5, 0.8333, 0.4516], ["Si", 0.5, 0.3333, 0.4516], ["Si", 0.6667, 0.6667, 0.4516], ["Si", 0.8333, 0.0, 0.4516], ["Si", 0.6667, 0.1667, 0.4516], ["Si", 0.8333, 0.5, 0.4516], ["Si", 0.0, 0.8333, 0.4516], ["Si", 0.0, 0.3333, 0.4516], ["C", 1.0, 0.5, 0.4374], ["C", 0.1667, 0.8333, 0.4374], ["C", 0.0, 0.0, 0.4374], ["C", 0.1667, 0.3333, 0.4374], ["C", 0.3333, 0.6667, 0.4374], ["C", 0.3333, 0.1667, 0.4374], ["C", 0.5, 0.5, 0.4374], ["C", 0.6667, 0.8333, 0.4374], ["C", 0.5, 1.0, 0.4374], ["C", 0.6667, 0.3333, 0.4374], ["C", 0.8333, 0.6667, 0.4374], ["C", 0.8333, 0.1667, 0.4374], ["Si", 1.0, 0.5, 0.3943], ["Si", 0.1667, 0.8333, 0.3943], ["Si", 0.0, 0.0, 0.3943], ["Si", 0.1667, 0.3333, 0.3943], ["Si", 0.3333, 0.6667, 0.3943], ["Si", 0.3333, 0.1667, 0.3943], ["Si", 0.5, 0.5, 0.3943], ["Si", 0.6667, 0.8333, 0.3943], ["Si", 0.5, 1.0, 0.3943], ["Si", 0.6667, 0.3333, 0.3943], ["Si", 0.8333, 0.6667, 0.3943], ["Si", 0.8333, 0.1667, 0.3943], ["C", 0.1667, 0.6667, 0.3799], ["C", 0.3333, 0.0, 0.3799], ["C", 0.1667, 0.1667, 0.3799], ["C", 0.3333, 0.5, 0.3799], ["C", 0.5, 0.8333, 0.3799], ["C", 0.5, 0.3333, 0.3799], ["C", 0.6667, 0.6667, 0.3799], ["C", 0.8333, 0.0, 0.3799], ["C", 0.6667, 0.1667, 0.3799], ["C", 0.8333, 0.5, 0.3799], ["C", 0.0, 0.8333, 0.3799], ["C", 0.0, 0.3333, 0.3799], ["H", 0.1667, 0.6667, 0.3556], ["H", 0.3333, 0.0, 0.3556], ["H", 0.1667, 0.1667, 0.3556], ["H", 0.3333, 0.5, 0.3556], ["H", 0.5, 0.8333, 0.3556], ["H", 0.5, 0.3333, 0.3556], ["H", 0.6667, 0.6667, 0.3556], ["H", 0.8333, 0.0, 0.3556], ["H", 0.6667, 0.1667, 0.3556], ["H", 0.8333, 0.5, 0.3556], ["H", 0.0, 0.8333, 0.3556], ["H", 0.0, 0.3333, 0.3556], ["Si", 0.9964, 0.498, 0.0013], ["Si", 0.1706, 0.8356, 0.001], ["Si", 0.0035, 0.0028, 0.9989], ["Si", 0.1648, 0.3322, 0.0008], ["Si", 0.3266, 0.6636, 0.9988], ["Si", 0.3347, 0.1675, 0.9993], ["Si", 0.4959, 0.5044, 0.9973], ["Si", 0.6714, 0.8339, 0.9981], ["Si", 0.5034, 0.9985, 0.0002], ["Si", 0.6648, 0.3349, 0.0008], ["Si", 0.8359, 0.6672, 0.0002], ["Si", 0.8311, 0.1651, 0.9998], ["C", 0.1639, 0.6659, 0.0144], ["C", 0.3372, 0.0015, 0.0144], ["C", 0.1682, 0.1668, 0.0141], ["C", 0.3308, 0.5008, 0.014], ["C", 0.5004, 0.8298, 0.0125], ["C", 0.4984, 0.3372, 0.0129], ["C", 0.6671, 0.6667, 0.0128], ["C", 0.8348, 0.0006, 0.0135], ["C", 0.6662, 0.1667, 0.0144], ["C", 0.8323, 0.5003, 0.015], ["C", 0.0028, 0.8359, 0.0138], ["C", 0.9972, 0.3319, 0.0144], ["Si", 0.1661, 0.6663, 0.0574], ["Si", 0.3342, 0.0005, 0.0573], ["Si", 0.1669, 0.1664, 0.057], ["Si", 0.3332, 0.5003, 0.0569], ["Si", 0.5002, 0.8321, 0.0565], ["Si", 0.4993, 0.3345, 0.0566], ["Si", 0.6663, 0.6664, 0.0565], ["Si", 0.8336, 1.0, 0.0568], ["Si", 0.6665, 0.1664, 0.0573], ["Si", 0.8331, 0.5001, 0.0575], ["Si", 0.0006, 0.8341, 0.057], ["Si", 0.9991, 0.3328, 0.0573], ["C", 0.1667, 0.5, 0.0715], ["C", 0.3333, 0.8333, 0.0715], ["C", 0.1667, 1.0, 0.0715], ["C", 0.3333, 0.3333, 0.0715], ["C", 0.5, 0.6667, 0.0715], ["C", 0.5, 0.1667, 0.0715], ["C", 0.6667, 0.5, 0.0715], ["C", 0.8333, 0.8333, 0.0715], ["C", 0.6667, 1.0, 0.0715], ["C", 0.8333, 0.3333, 0.0715], ["C", 0.0, 0.6667, 0.0715], ["C", 0.0, 0.1667, 0.0715], ["Si", 0.1667, 0.5, 0.1146], ["Si", 0.3333, 0.8333, 0.1146], ["Si", 0.1667, 1.0, 0.1146], ["Si", 0.3333, 0.3333, 0.1146], ["Si", 0.5, 0.6667, 0.1146], ["Si", 0.5, 0.1667, 0.1146], ["Si", 0.6667, 0.5, 0.1146], ["Si", 0.8333, 0.8333, 0.1146], ["Si", 0.6667, 1.0, 0.1146], ["Si", 0.8333, 0.3333, 0.1146], ["Si", 0.0, 0.6667, 0.1146], ["Si", 0.0, 0.1667, 0.1146], ["C", 0.1667, 0.6667, 0.1289], ["C", 0.3333, 0.0, 0.1289], ["C", 0.1667, 0.1667, 0.1289], ["C", 0.3333, 0.5, 0.1289], ["C", 0.5, 0.8333, 0.1289], ["C", 0.5, 0.3333, 0.1289], ["C", 0.6667, 0.6667, 0.1289], ["C", 0.8333, 0.0, 0.1289], ["C", 0.6667, 0.1667, 0.1289], ["C", 0.8333, 0.5, 0.1289], ["C", 0.0, 0.8333, 0.1289], ["C", 0.0, 0.3333, 0.1289], ["Si", 0.1667, 0.6667, 0.1718], ["Si", 0.3333, 0.0, 0.1718], ["Si", 0.1667, 0.1667, 0.1718], ["Si", 0.3333, 0.5, 0.1718], ["Si", 0.5, 0.8333, 0.1718], ["Si", 0.5, 0.3333, 0.1718], ["Si", 0.6667, 0.6667, 0.1718], ["Si", 0.8333, 0.0, 0.1718], ["Si", 0.6667, 0.1667, 0.1718], ["Si", 0.8333, 0.5, 0.1718], ["Si", 0.0, 0.8333, 0.1718], ["Si", 0.0, 0.3333, 0.1718], ["C", 1.0, 0.5, 0.186], ["C", 0.1667, 0.8333, 0.186], ["C", 0.0, 0.0, 0.186], ["C", 0.1667, 0.3333, 0.186], ["C", 0.3333, 0.6667, 0.186], ["C", 0.3333, 0.1667, 0.186], ["C", 0.5, 0.5, 0.186], ["C", 0.6667, 0.8333, 0.186], ["C", 0.5, 1.0, 0.186], ["C", 0.6667, 0.3333, 0.186], ["C", 0.8333, 0.6667, 0.186], ["C", 0.8333, 0.1667, 0.186], ["Si", 1.0, 0.5, 0.2291], ["Si", 0.1667, 0.8333, 0.2291], ["Si", 0.0, 0.0, 0.2291], ["Si", 0.1667, 0.3333, 0.2291], ["Si", 0.3333, 0.6667, 0.2291], ["Si", 0.3333, 0.1667, 0.2291], ["Si", 0.5, 0.5, 0.2291], ["Si", 0.6667, 0.8333, 0.2291], ["Si", 0.5, 1.0, 0.2291], ["Si", 0.6667, 0.3333, 0.2291], ["Si", 0.8333, 0.6667, 0.2291], ["Si", 0.8333, 0.1667, 0.2291], ["C", 0.1667, 0.6667, 0.2435], ["C", 0.3333, 0.0, 0.2435], ["C", 0.1667, 0.1667, 0.2435], ["C", 0.3333, 0.5, 0.2435], ["C", 0.5, 0.8333, 0.2435], ["C", 0.5, 0.3333, 0.2435], ["C", 0.6667, 0.6667, 0.2435], ["C", 0.8333, 0.0, 0.2435], ["C", 0.6667, 0.1667, 0.2435], ["C", 0.8333, 0.5, 0.2435], ["C", 0.0, 0.8333, 0.2435], ["C", 0.0, 0.3333, 0.2435], ["H", 0.1667, 0.6667, 0.2678], ["H", 0.3333, 0.0, 0.2678], ["H", 0.1667, 0.1667, 0.2678], ["H", 0.3333, 0.5, 0.2678], ["H", 0.5, 0.8333, 0.2678], ["H", 0.5, 0.3333, 0.2678], ["H", 0.6667, 0.6667, 0.2678], ["H", 0.8333, 0.0, 0.2678], ["H", 0.6667, 0.1667, 0.2678], ["H", 0.8333, 0.5, 0.2678], ["H", 0.0, 0.8333, 0.2678], ["H", 0.0, 0.3333, 0.2678], ["O", 0.5434, 0.3611, 0.8005], ["O", 0.1762, 0.1249, 0.8992], ["Zr", 0.4847, 0.8137, 0.6873], ["O", 0.7426, 0.669, 0.8999], ["Zr", 0.0675, 0.1897, 0.9291], ["O", 0.693, 0.515, 0.7087], ["O", 0.3036, 0.3185, 0.8343], ["Zr", 0.3981, 0.6324, 0.7508], ["O", 0.6615, 0.3182, 0.6598], ["O", 0.9729, 0.9251, 0.8598], ["Zr", 0.3742, 0.5692, 0.9274], ["O", 0.8647, 0.8001, 0.7838], ["O", 0.2511, 0.3694, 0.9107], ["O", 0.1618, 0.3461, 0.6613], ["Zr", 0.9536, 0.7869, 0.8249], ["O", 0.0746, 0.2528, 0.7839], ["O", 0.452, 0.5501, 0.881], ["O", 0.0755, 0.736, 0.7909], ["O", 0.3527, 0.9776, 0.9049], ["Ga", 0.6615, 0.6594, 0.6834], ["Zr", 0.0167, 0.568, 0.762], ["O", 0.7908, 0.3115, 0.8555], ["O", 0.89, 0.5, 0.9044], ["O", 0.6735, 0.3378, 0.964], ["Zr", 0.124, 0.9334, 0.764], ["O", 0.3486, 0.1167, 0.8567], ["Zr", 0.174, 0.9503, 0.8797], ["O", 0.0438, 0.8052, 0.9134], ["O", 0.662, 0.1514, 0.7637], ["Zr", 0.0705, 0.4052, 0.6944], ["O", 0.1936, 0.8408, 0.9633], ["O", 0.3302, 0.6718, 0.6597], ["O", 0.2755, 0.156, 0.7681], ["O", 0.9171, 0.3812, 0.7888], ["Zr", 0.8802, 0.0011, 0.7038], ["O", 0.5911, 0.661, 0.7681], ["Zr", 0.5188, 0.7517, 0.8616], ["O", 0.6482, 0.1544, 0.9127], ["O", 0.5005, 0.843, 0.7776], ["Zr", 0.5474, 0.1094, 0.8677], ["O", 0.518, 0.4952, 0.6602], ["O", 0.565, 0.3442, 0.8818], ["O", 0.691, 0.8447, 0.9603], ["Zr", 0.8666, 0.0415, 0.8544], ["O", 0.0071, 0.0071, 0.9612], ["Ga", 0.1882, 0.9917, 0.6912], ["O", 0.5075, 0.7822, 0.9107], ["O", 0.8149, 0.9816, 0.7543], ["Zr", 0.6969, 0.1821, 0.6904], ["O", 0.8216, 0.162, 0.9617], ["Zr", 0.0981, 0.6597, 0.9326], ["O", 0.9803, 0.2216, 0.7236], ["Zr", 0.692, 0.8581, 0.7902], ["O", 0.4232, 0.8823, 0.8502], ["O", 0.8247, 0.6594, 0.6598], ["O", 0.8503, 0.1765, 0.6612], ["Zr", 0.9177, 0.5883, 0.694], ["O", 0.0876, 0.5871, 0.7163], ["O", 0.333, 0.4447, 0.7758], ["Ga", 0.7411, 0.5174, 0.8803], ["O", 0.8089, 0.0658, 0.811], ["O", 0.3353, 0.1554, 0.9621], ["Zr", 0.7506, 0.6411, 0.7499], ["O", 0.4805, 0.5238, 0.9605], ["O", 0.1149, 0.9887, 0.8079], ["O", 0.1855, 0.5902, 0.904], ["O", 0.1493, 0.8374, 0.6643], ["O", 0.0821, 0.0403, 0.7221], ["Zr", 0.8058, 0.324, 0.9349], ["Zr", 0.2068, 0.4208, 0.8126], ["O", 0.5158, 0.6627, 0.7091], ["O", 0.3878, 0.8045, 0.7256], ["O", 0.9969, 0.9998, 0.6638], ["O", 0.2985, 0.653, 0.9614], ["O", 0.862, 0.9968, 0.9114], ["O", 0.2158, 0.6061, 0.779], ["O", 0.5631, 0.1605, 0.8239], ["Zr", 0.3601, 0.3214, 0.8778], ["O", 0.986, 0.4935, 0.9632], ["Ga", 0.3563, 0.0128, 0.9451], ["O", 0.3868, 0.644, 0.8265], ["Zr", 0.6637, 0.975, 0.9262], ["O", 0.9613, 0.2901, 0.9112], ["O", 0.3261, 0.1558, 0.664], ["Zr", 0.8611, 0.8091, 0.9302], ["O", 0.9667, 0.7124, 0.7348], ["O", 0.663, 0.8172, 0.66], ["O", 0.7049, 0.8135, 0.8364], ["O", 0.2636, 0.9571, 0.7274], ["Zr", 0.8626, 0.1807, 0.7698], ["Zr", 0.7277, 0.3704, 0.8118], ["O", 0.2304, 0.4631, 0.7243], ["O", 0.8002, 0.7939, 0.7114], ["Zr", 0.2002, 0.2735, 0.7457], ["Zr", 0.9966, 0.4129, 0.8713], ["O", 0.3797, 0.334, 0.7209], ["O", 0.1307, 0.7946, 0.8476], ["O", 0.9997, 0.5075, 0.6598], ["O", 0.1216, 0.5367, 0.8366], ["O", 0.1546, 0.3249, 0.9642], ["O", 0.5266, 0.1685, 0.7127], ["O", 0.6771, 0.9978, 0.7072], ["O", 0.8511, 0.6757, 0.9632], ["O", 0.3328, 0.9607, 0.7874], ["Zr", 0.4981, 0.3243, 0.6917], ["Zr", 0.2692, 0.7565, 0.8179], ["O", 0.5063, 0.9932, 0.9622], ["O", 0.851, 0.3745, 0.7081], ["O", 0.6733, 0.9943, 0.8743], ["O", 0.8082, 0.566, 0.8399], ["Zr", 0.4611, 0.9943, 0.7504], ["Zr", 0.3706, 0.1733, 0.8096], ["O", 0.5214, 0.0011, 0.6606], ["O", 0.799, 0.5135, 0.773], ["O", 0.0269, 0.2537, 0.8527]]}, "definitions": "The barrier for holes is the channel's valence edge less the insulator's, and that for electrons is the insulator's conduction edge less the channel's. By our own rule, the glass's valence edge passes over one filled level for every 20 anions, which in oxides usually puts it 0.2 to 0.7 eV under the highest, and with nitrogen can put it further. Its conduction edge passes over up to as many empty levels that are spread over fewer than ten atoms.", "run_times": ["r²SCAN and HSE06 on the channel's crystal (8 atoms): 8 s on 16 vCPUs (Intel Xeon).", "melt, quench and vibrations of the glass with PET-MAD, 6 runs (103 atoms): 2,707 to 3,228 s each on 4 vCPUs (AMD EPYC).", "r²SCAN relaxation of the glass in the DFT code, 6 runs (103 atoms): 132 to 308 s each on 16 vCPUs (AMD EPYC).", "levels of the glass in the DFT code, once with HSE06 and twice with dielectric-dependent PBE0, 6 runs (103 atoms): 269 to 403 s each on 16 vCPUs (AMD EPYC, Intel Xeon).", "melt and quench of the insulator on the channel with PET-MAD, 10 runs (283 atoms): 872 to 1,449 s each on 16 vCPUs (AMD EPYC, Intel Xeon).", "r²SCAN relaxation of the stack in the DFT code, 10 runs (379 atoms): 278 to 440 s each on 16 vCPUs (Intel Xeon)."]}